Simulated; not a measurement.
{"formula": "TiIrAl", "space_group": "P6_3/mmc", "property": "electric field gradients and quadrupole couplings", "method": {"name": "r²SCAN", "program": "dft", "known_error": "These runs use the DFT code's usual PAW data, as the ground state did."}, "notes": ["The gradients are for atoms at rest. Vzz is the tensor's principal value of largest size. A coupling is the size of eQVzz/h, for the isotope's tabulated quadrupole moment Q (Stone, IAEA, INDC(NDS)-0833, 2021).", "Spin–orbit coupling is left out, which can move the gradients at and beside Ir. In our tests it moved some heavy elements' by next to nothing, and Bi's in Bi₂Se₃ by over half.", "The gradients are those of the magnetic state, whose order, uneven filling of the orbitals or slight distortion can give a site a gradient or an asymmetry that the structure's symmetry forbids. Where it makes a site's atoms differ, the largest is given. An NQR line leaves out the hyperfine field of that order, which would split it."], "caution": "Some of these results are doubtful; see the notes after them.", "values": {"sites": {"Ti": {"Vzz_1e21_V_per_m2": -0.51, "asymmetry": 0.0, "isotope": "49Ti", "quadrupole_coupling_size_MHz": 3.03, "highest_NQR_line_MHz": 0.65}, "Ir": {"Vzz_1e21_V_per_m2": 24.5, "asymmetry": 0.0, "Vzz_axis": "along c (towards a neighbouring Al)", "isotope": "191Ir", "quadrupole_coupling_size_MHz": 484, "highest_NQR_line_MHz": 242}, "Al": {"Vzz_1e21_V_per_m2": 2.43, "asymmetry": 0.0, "isotope": "27Al", "quadrupole_coupling_size_MHz": 8.61, "highest_NQR_line_MHz": 2.58}}}, "structure": {"cell": {"a": 4.38, "c": 5.36}, "sites": [["Ti", "2a", 0, 0, 0], ["Ir", "2c", "1/3", "2/3", 0.25], ["Al", "2d", "1/3", "2/3", 0.75]], "relaxed_in": "r²SCAN", "starting_structure": "a calculated one from the Alexandria database"}, "ground_state": {"method": "r²SCAN", "program": "dft", "energy_above_hull_meV_per_atom": 106, "magnetic_order": "ferromagnetic", "kind_of_order_is_decided_in_this_method": false}, "notes_on_the_results": {"notes": ["By Löwdin's projections in the DFT code, Ir's d orbitals hold 8.16 electrons, and dxy + dx²−y² − (dxz + dyz)/2 − dz² is −0.05, with z along the axis of Vzz. These counts move charge from anions to cations, so they compare only between sites with like neighbours, and to about 0.03 electron. A positive imbalance makes Vzz more positive, but uneven p orbitals, which aren't counted, often outweigh it.", "The gradient at Ir is less sure than the known error says.", "At Ti and Al, a coarser mesh of k-points may change the gradient by up to a quarter, or by 0.04 × 10²¹ V/m² where it is small.", "The remaining notes are on the crystal's structure and ground state.", "Another structure of this formula, one from OQMD in space group P-62m, lies 89 meV per atom below the crystal.", "The magnetic order is undecided, since the lowest states are too close to rank with confidence. DFT often gives a metal weak moments that the real one lacks, so this one's may not be real."]}, "run_times": {"this_property": ["r²SCAN single point with electric field gradients (6 atoms, 5,415 k-points, spin-polarised): 76 s on 4 vCPUs (Intel Xeon).", "r²SCAN single point with electric field gradients on a coarser k-mesh as a check (6 atoms, 2,700 k-points, spin-polarised): 67 s on 4 vCPUs (Intel Xeon).", "r²SCAN single point (6 atoms, 12×12×12 k-mesh, spin-polarised): 63 s on 4 vCPUs (Intel Xeon).", "Together these used 14 vCPU-minutes."]}}